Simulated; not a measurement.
{"material": "amorphous SiO₂/largely crystalline HfO₂ with an oxide layer of 50% Ba and 50% V", "family": "dipole layers between amorphous silica and largely crystalline hafnia", "design": {"dopant": "Ba", "codopant": "V", "share": 50}, "added_cations_1e14_per_cm2": {"Ba": 3.63, "V": 3.63}, "method": "Learned potentials made this structure. NEP89 quenched the two films, and PET-MAD relaxed them, and then, with every mass set to 25 u, melted the middle of the stack at 5000 K, held it at 3200 K for 4.5 ps, cooled it to 1400 K in 9 ps and then to 100 K, and relaxed it. r²SCAN at 500 eV (PAW, Γ point, dipole correction) then relaxed it for up to 12 steps, towards 0.12 eV/Å. Atoms tagged 0 stayed where the potentials put them, and those tagged 2 moved as one body. The undoped stacks' and crystalline oxides' values were calculated beforehand in the DFT code, with the same PAW files. A threshold shift is the vacuum step of a blank, which is the same stack with a layer of HfO₂, less this stack's.", "check_against_measurements": "This method missed its check: for six elements, differences between mean shifts were 0.32 V off, where 0.25 was allowed and predicting no change gives 0.44. That supports a large change's direction, and not its size. The other quantities are unchecked. No measured shift was compared for Ba. No measured shift was compared for V.", "limits": "There is no silicon channel, gate metal or fixed charge, and the layer was put at the interface by hand. The potentials have no explicit long-range electrostatics. PET-MAD's energies favour large dipoles more than r²SCAN's do, so it probably exaggerates differences between layers. The slab's free faces can set its gap. The melt's height is fixed by an assumed volume for each oxide, which the added thickness mostly repeats.", "note": "This is one small glass. Its step scatters from glass to glass by 0.6 to 1.2 V, depending on the layer, so only the mean of many is a prediction. A state's shares are as the DFT code divides it among the atoms, and another division would give other shares.", "zero_of_the_shifts": "The blank only adds HfO₂ to HfO₂, which should shift nothing, yet its vacuum step lies 0.26 ± 0.05 V from that of the stack with no layer, for an unknown cause. So the zero of these shifts is unsure by about that much, and those from the blank were mostly more negative than the measured ones.", "threshold_shift_of_all_cells_V": {"mean": -0.621, "standard_error": 0.083, "cells": 127, "mean_from_the_stack_with_no_layer": -0.362}, "r2SCAN": {"vacuum_step_hafnia_less_silica_eV": -0.608, "slab_gap_eV": 1.9, "highest_filled_state_shares": {"O": 0.95, "Si": 0.0, "Hf": 0.05, "Ba": 0.0, "V": 0.0}, "lowest_empty_state_shares": {"O": 0.24, "Si": 0.01, "Hf": 0.02, "Ba": 0.0, "V": 0.74}, "threshold_shift_V": -1.395, "largest_force_left_eV_per_angstrom": 0.061, "dopants": {"Ba": {"effective_coordination_number": 5.78, "oxygen_bond_angstrom": 2.715, "share_of_its_oxygens_on_Si": 0.26, "share_of_its_oxygens_on_Hf": 0.58}, "V": {"effective_coordination_number": 3.64, "oxygen_bond_angstrom": 1.713, "share_of_its_oxygens_on_Si": 0.06, "share_of_its_oxygens_on_Hf": 0.62}}, "Si_O_Si_bridges": 46, "oxygens_on_one_Si": 4, "O_O_bonds": 0}, "structure_from_the_learned_potentials": {"cell_angstrom": [10.5, 10.5, 30.0], "elements": "O O Si O Si Si Si O O O O Si O O O O O O O Si O Si O Si O Si Si O O Si O Si O O O O O Si O O Si O Si Si O O Si O O O O Si Si O O O Si O Si O O O O O O O O Si O Si Si O Hf O O Hf O Hf O O Hf O Hf O O O O O Hf Hf O O Hf O O O O Hf O O Hf O O O O O O O Hf Hf O O O O Hf O Hf O Hf Hf O O Hf Hf Hf O O Hf O O Hf O Hf O O O O Hf O Hf O O O O O Ba O O V O O O O O O Ba Ba Ba O O O O V V V O", "tags": "0111000110110110100101010110110110111100010001011111101100011000100111012211111112222121122112112121121111221221212222211222112122222111221121211111111111111111111111", "positions_angstrom": [[1.367, 3.552, 9.032], [1.311, 4.623, 11.564], [6.969, 4.712, 9.562], [4.545, 3.63, 11.958], [2.68, 0.043, 7.237], [1.785, 3.06, 7.535], [7.221, 2.867, 5.92], [4.97, 8.886, 13.018], [8.84, 8.962, 10.87], [1.906, 1.447, 7.468], [6.483, 10.003, 11.367], [3.937, 7.88, 12.233], [5.672, 4.278, 8.624], [0.28, 8.787, 13.951], [4.326, 6.332, 12.211], [3.459, 10.0, 8.583], [2.919, 2.454, 13.727], [0.466, 3.497, 6.61], [2.461, 7.602, 8.562], [1.487, 2.406, 14.486], [6.526, 1.433, 5.519], [1.053, 7.637, 13.09], [8.234, 2.994, 7.273], [7.772, 10.129, 10.439], [9.153, 5.465, 6.543], [5.336, 5.04, 12.188], [7.846, 1.251, 13.918], [6.089, 9.77, 6.753], [8.479, 1.033, 10.439], [5.507, 10.38, 12.594], [8.081, 5.749, 8.861], [10.475, 9.096, 10.842], [10.255, 2.679, 10.962], [5.876, 3.805, 6.133], [0.382, 10.31, 11.842], [0.758, 6.17, 13.645], [6.28, 5.442, 10.861], [1.21, 3.295, 10.629], [10.291, 7.312, 7.856], [7.688, 7.738, 7.331], [4.943, 3.433, 7.444], [7.885, 1.88, 15.365], [8.811, 6.591, 7.664], [9.366, 3.856, 6.39], [3.839, 0.305, 6.089], [3.772, 8.429, 10.719], [5.399, 0.698, 6.485], [2.412, 2.303, 11.108], [9.273, 4.91, 12.429], [6.221, 5.088, 13.499], [2.589, 8.053, 13.075], [0.282, 4.794, 12.853], [8.658, 2.492, 11.135], [5.242, 8.067, 8.543], [7.78, 3.475, 10.201], [0.551, 3.57, 13.908], [3.756, 8.474, 9.114], [8.5, 3.417, 5.001], [6.584, 8.789, 7.92], [4.372, 0.935, 12.144], [4.699, 5.536, 17.55], [1.533, 9.385, 6.94], [3.312, 3.668, 7.234], [7.314, 9.8, 8.969], [8.93, 0.034, 13.682], [0.505, 9.265, 9.333], [5.182, 1.82, 7.676], [0.006, 10.317, 13.442], [8.082, 2.292, 12.655], [3.573, 2.355, 12.243], [1.046, 8.33, 8.119], [0.455, 7.713, 11.554], [8.468, 9.692, 23.465], [4.97, 0.627, 24.992], [6.403, 1.552, 19.149], [1.577, 0.25, 19.573], [3.215, 9.537, 19.464], [5.139, 5.338, 19.616], [8.467, 6.889, 21.104], [4.992, 9.409, 21.366], [10.197, 2.823, 20.892], [10.216, 5.56, 23.183], [1.464, 4.44, 23.469], [3.218, 0.304, 23.18], [3.216, 5.551, 23.174], [1.507, 2.535, 16.131], [10.218, 0.309, 23.172], [3.291, 1.57, 18.939], [1.394, 5.502, 19.723], [6.718, 7.027, 24.565], [1.466, 0.626, 24.993], [10.224, 6.683, 19.356], [5.053, 0.166, 19.687], [1.464, 3.068, 24.943], [8.628, 1.707, 20.582], [9.603, 3.356, 16.838], [4.963, 3.069, 24.947], [1.593, 8.313, 17.568], [3.216, 3.025, 22.987], [4.076, 2.021, 16.192], [6.801, 2.683, 20.77], [8.465, 5.879, 24.999], [6.475, 9.324, 19.259], [1.45, 4.206, 21.36], [4.75, 6.905, 20.818], [1.508, 1.709, 20.957], [10.217, 8.282, 22.986], [6.717, 8.281, 22.982], [6.776, 8.135, 20.833], [10.218, 7.03, 24.571], [4.967, 5.878, 24.988], [0.164, 7.492, 16.533], [10.218, 3.033, 22.985], [6.729, 6.676, 19.31], [3.218, 7.024, 24.562], [3.217, 8.277, 22.978], [10.219, 1.776, 24.567], [6.719, 0.308, 23.175], [6.718, 1.774, 24.57], [3.27, 2.9, 20.903], [8.542, 4.179, 21.301], [8.468, 0.626, 24.993], [1.467, 9.691, 23.464], [3.218, 1.774, 24.571], [10.16, 8.15, 20.847], [5.057, 4.146, 21.321], [8.467, 8.321, 24.938], [3.115, 8.074, 20.892], [4.966, 8.319, 24.936], [8.469, 3.068, 24.94], [4.967, 4.436, 23.468], [6.718, 5.556, 23.177], [8.468, 4.443, 23.47], [10.302, 4.122, 19.3], [4.874, 1.643, 21.123], [1.391, 9.526, 21.31], [1.47, 8.32, 24.937], [4.969, 9.69, 23.464], [3.249, 4.417, 19.567], [8.472, 5.524, 19.614], [1.469, 5.878, 24.994], [4.826, 10.406, 17.478], [6.712, 3.029, 22.99], [0.402, 1.733, 18.54], [1.45, 6.926, 21.229], [5.744, 8.015, 16.981], [2.084, 10.283, 17.144], [6.381, 0.503, 13.782], [3.519, 0.942, 17.238], [0.871, 0.925, 14.203], [8.268, 8.485, 17.351], [0.294, 9.268, 19.014], [8.468, 5.717, 17.508], [2.506, 7.103, 18.941], [8.007, 6.95, 15.238], [6.728, 4.094, 15.776], [7.975, 6.922, 12.673], [8.424, 0.549, 18.022], [1.602, 4.838, 17.544], [2.97, 7.313, 16.361], [8.498, 9.353, 21.28], [6.807, 4.154, 19.355], [8.935, 7.136, 16.633], [3.1, 5.6, 16.748], [0.529, 3.19, 17.496], [3.346, 4.848, 15.377]]}, "structure_after_r2SCAN": {"cell_angstrom": [10.5, 10.5, 30.0], "elements": "O O Si O Si Si Si O O O O Si O O O O O O O Si O Si O Si O Si Si O O Si O Si O O O O O Si O O Si O Si Si O O Si O O O O Si Si O O O Si O Si O O O O O O O O Si O Si Si O Hf O O Hf O Hf O O Hf O Hf O O O O O Hf Hf O O Hf O O O O Hf O O Hf O O O O O O O Hf Hf O O O O Hf O Hf O Hf Hf O O Hf Hf Hf O O Hf O O Hf O Hf O O O O Hf O Hf O O O O O Ba O O V O O O O O O Ba Ba Ba O O O O V V V O", "tags": "0111000110110110100101010110110110111100010001011111101100011000100111012211111112222121122112112121121111221221212222211222112122222111221121211111111111111111111111", "positions_angstrom": [[1.367, 3.552, 9.032], [1.373, 4.693, 11.527], [6.96, 4.741, 9.557], [4.612, 3.742, 11.92], [2.68, 0.043, 7.237], [1.785, 3.06, 7.535], [7.221, 2.867, 5.92], [5.029, 9.012, 12.995], [8.885, 9.085, 10.88], [1.906, 1.447, 7.468], [6.545, 10.17, 11.363], [4.002, 7.972, 12.247], [5.672, 4.278, 8.624], [0.361, 8.94, 13.902], [4.444, 6.444, 12.273], [3.459, 10.0, 8.583], [2.936, 2.629, 13.631], [0.466, 3.497, 6.61], [2.461, 7.602, 8.562], [1.533, 2.575, 14.413], [6.526, 1.433, 5.519], [1.107, 7.744, 13.089], [8.234, 2.994, 7.273], [7.811, 10.226, 10.404], [9.153, 5.465, 6.543], [5.418, 5.126, 12.205], [7.924, 1.368, 13.89], [6.089, 9.77, 6.753], [8.543, 1.116, 10.333], [5.579, 10.506, 12.605], [8.081, 5.749, 8.861], [10.517, 9.192, 10.852], [10.3, 2.738, 10.991], [5.876, 3.805, 6.133], [0.466, 10.434, 11.796], [0.816, 6.265, 13.613], [6.288, 5.516, 10.822], [1.255, 3.343, 10.63], [10.291, 7.312, 7.856], [7.688, 7.738, 7.331], [4.943, 3.433, 7.444], [8.068, 2.033, 15.308], [8.811, 6.591, 7.664], [9.366, 3.856, 6.39], [3.839, 0.305, 6.089], [3.798, 8.464, 10.716], [5.399, 0.698, 6.485], [2.493, 2.374, 11.05], [9.335, 5.056, 12.315], [6.385, 5.155, 13.449], [2.648, 8.14, 13.075], [0.322, 4.915, 12.79], [8.697, 2.552, 11.09], [5.242, 8.067, 8.543], [7.792, 3.52, 10.18], [0.519, 3.674, 13.834], [3.756, 8.474, 9.114], [8.5, 3.417, 5.001], [6.584, 8.789, 7.92], [4.449, 1.061, 12.164], [5.169, 5.942, 17.3], [1.533, 9.385, 6.94], [3.312, 3.668, 7.234], [7.314, 9.8, 8.969], [9.005, 0.161, 13.605], [0.505, 9.265, 9.333], [5.182, 1.82, 7.676], [0.086, 10.464, 13.399], [8.084, 2.363, 12.586], [3.64, 2.474, 12.196], [1.046, 8.33, 8.119], [0.5, 7.814, 11.558], [8.978, 10.164, 23.208], [5.48, 1.1, 24.735], [6.896, 2.028, 18.893], [2.066, 0.688, 19.356], [3.715, 9.998, 19.221], [5.63, 5.798, 19.363], [8.959, 7.36, 20.86], [5.511, 9.883, 21.103], [10.69, 3.252, 20.657], [10.725, 6.032, 22.927], [1.973, 4.913, 23.212], [3.728, 0.776, 22.924], [3.726, 6.024, 22.917], [1.758, 2.847, 16.004], [10.728, 0.782, 22.916], [3.744, 2.019, 18.684], [1.888, 5.95, 19.493], [7.228, 7.5, 24.309], [1.976, 1.098, 24.736], [10.722, 7.126, 19.123], [5.551, 0.64, 19.421], [1.973, 3.54, 24.686], [9.096, 2.17, 20.394], [9.89, 3.686, 16.727], [5.472, 3.542, 24.69], [2.042, 8.71, 17.332], [3.725, 3.498, 22.73], [4.442, 2.431, 15.92], [7.289, 3.155, 20.524], [8.975, 6.352, 24.742], [6.971, 9.786, 18.99], [1.929, 4.66, 21.104], [5.245, 7.375, 20.547], [2.016, 2.156, 20.74], [10.726, 8.755, 22.729], [7.226, 8.753, 22.726], [7.274, 8.609, 20.577], [10.727, 7.502, 24.314], [5.477, 6.351, 24.731], [0.623, 7.832, 16.312], [10.728, 3.506, 22.728], [7.223, 7.14, 19.064], [3.728, 7.497, 24.305], [3.727, 8.75, 22.721], [10.728, 2.248, 24.31], [7.228, 0.781, 22.918], [7.228, 2.246, 24.314], [3.762, 3.35, 20.656], [9.044, 4.648, 21.043], [8.978, 1.099, 24.736], [1.977, 10.164, 23.208], [3.727, 2.247, 24.314], [10.656, 8.599, 20.603], [5.566, 4.615, 21.058], [8.976, 8.794, 24.682], [3.617, 8.532, 20.643], [5.476, 8.792, 24.679], [8.979, 3.54, 24.684], [5.476, 4.909, 23.211], [7.228, 6.028, 22.92], [8.977, 4.916, 23.214], [10.778, 4.569, 19.055], [5.362, 2.108, 20.87], [1.894, 9.981, 21.06], [1.979, 8.792, 24.68], [5.478, 10.163, 23.208], [3.741, 4.876, 19.328], [8.957, 5.987, 19.381], [1.979, 6.351, 24.738], [5.325, 10.873, 17.226], [7.222, 3.502, 22.733], [0.811, 2.176, 18.421], [1.959, 7.38, 20.988], [6.162, 8.458, 16.752], [2.564, 10.664, 16.883], [6.468, 0.581, 13.813], [3.964, 1.352, 16.995], [0.919, 1.073, 14.202], [8.708, 8.873, 17.038], [0.786, 9.702, 18.772], [8.957, 6.13, 17.281], [3.003, 7.552, 18.702], [8.429, 7.246, 14.982], [7.178, 4.39, 15.789], [8.001, 7.033, 12.505], [8.894, 0.905, 17.82], [2.038, 5.208, 17.322], [3.386, 7.664, 16.119], [9.008, 9.823, 21.002], [7.3, 4.616, 19.084], [9.384, 7.516, 16.352], [3.536, 5.958, 16.523], [0.846, 3.608, 17.361], [3.747, 5.199, 15.154]]}, "run_times": ["melt and quench of 2 cells with the learned potential PET-MAD, 64 runs (166 atoms): 2,913 to 5,235 s each on 4 vCPUs (AMD EPYC, Intel Xeon).", "r²SCAN relaxation, 128 runs (166 atoms): 122 to 1,188 s each on 16 vCPUs (AMD EPYC, Intel Xeon).", "HSE06 single point, 4 runs (166 atoms): 581 to 1,053 s each on 16 vCPUs (AMD EPYC)."]}